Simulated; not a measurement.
{"formula": "Sr2Ir4InSn3", "space_group": "P-4m2", "property": "Bader charges", "method": {"name": "r²SCAN, with Bader's analysis of the density", "program": "our DFT code", "known_error": "In our tests on over 100 crystals, our DFT code's and VASP's mean charges of an element differed by 0.01 e in the median, and by about 0.3 e at most, in perchlorates, where our DFT code's match a calculation with all the electrons."}, "notes": ["Sites are numbered by element in the order of the structure's list, and are given only where an element's atoms differ by 0.05 e or more.", "A Bader charge is not an oxidation state: in a salt it's usually smaller, and in an alloy it also counts how the atoms share the space.", "Our own script averages the atoms' charges, and gives any maximum of the density on a bond between two like atoms of a non-metal or metalloid to those atoms.", "Electrons between the atoms, as in an electride, count as an atom's unless the density has a maximum there.", "The values leave out spin–orbit coupling."], "structure": {"cell": {"a": 4.483, "c": 11.048}, "sites": [["Sr", "2g", 0, 0.5, 0.2444], ["Ir", "1a", 0, 0, 0], ["Ir", "1b", 0.5, 0.5, 0], ["Ir", "2g", 0, 0.5, 0.6347], ["In", "1c", 0.5, 0.5, 0.5], ["Sn", "1d", 0, 0, 0.5], ["Sn", "2g", 0, 0.5, 0.8733]], "relaxed_in": "r²SCAN", "starting_structure": "a calculated one from the Alexandria database"}, "values": {"mean_charges_e": {"Sr": 1.44, "Ir": -1.23, "In": 0.56, "Sn": 0.5}, "charges_of_unlike_sites_e": {"Ir1": -1.0, "Ir2": -1.0, "Ir3": -1.46}, "mean_basin_volumes_Å3": {"Sr": 18.4, "Ir": 26.5, "In": 18.8, "Sn": 20.1}}, "ground_state": {"method": "r²SCAN", "program": "our DFT code", "energy_above_hull_meV_per_atom": 0, "magnetic_order": "none"}, "run_times": {"this_property": ["Our DFT code, r²SCAN single point with Bader charges (10 atoms, 384 k-points): 48 s on 4 vCPUs (AMD EPYC)."]}}